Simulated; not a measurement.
{"formula": "Mg12InSn3", "space_group": "P4/mmm", "property": "Bader charges", "method": {"name": "r²SCAN, with Bader's analysis of the density", "program": "our DFT code", "known_error": "In our tests on over 100 crystals, our DFT code's and VASP's mean charges of an element differed by 0.01 e in the median, and by about 0.3 e at most, in perchlorates, where our DFT code's match a calculation with all the electrons."}, "notes": ["A Bader charge is not an oxidation state: in a salt it's usually smaller, and in an alloy it also counts how the atoms share the space.", "Our own script averages the atoms' charges, and gives any maximum of the density on a bond between two like atoms of a non-metal or metalloid to those atoms.", "Electrons between the atoms, as in an electride, count as an atom's unless the density has a maximum there.", "The values leave out spin–orbit coupling."], "structure": {"cell": {"a": 4.451, "c": 17.875}, "sites": [["Mg", "1a", 0, 0, 0], ["Mg", "1b", 0, 0, 0.5], ["Mg", "2g", 0, 0, 0.2504], ["Mg", "4i", 0, 0.5, 0.1246], ["Mg", "4i", 0, 0.5, 0.3752], ["In", "1c", 0.5, 0.5, 0], ["Sn", "1d", 0.5, 0.5, 0.5], ["Sn", "2h", 0.5, 0.5, 0.25]], "relaxed_in": "r²SCAN", "starting_structure": "a calculated one from the Alexandria database"}, "values": {"mean_charges_e": {"Mg": 1.18, "In": -3.53, "Sn": -3.56}, "mean_basin_volumes_Å3": {"Mg": 10.4, "In": 56.9, "Sn": 57.5}}, "ground_state": {"method": "r²SCAN", "program": "our DFT code", "energy_above_hull_meV_per_atom": 40, "magnetic_order": "none"}, "run_times": {"this_property": ["Our DFT code, r²SCAN single point with Bader charges (16 atoms, 676 k-points): 24 s on 16 vCPUs (AMD EPYC)."]}}